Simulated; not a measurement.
{"formula": "Dy2Mo2O7", "space_group": "I4_1/a", "property": "orbital make-up of the electronic states", "method": {"name": "r²SCAN+U (U = 2.7 eV on Mo), with Löwdin's projections of the states", "program": "our DFT code", "known_error": "In our tests on eleven compounds of Cr to Ni, VASP's U, which acts on other orbitals than our DFT code's, gave the d states 1 to 9 points more of the valence edge, in one made the lowest empty state another band's, and moved the d states' centre up by up to 0.4 eV and the anion's p down by up to 0.6 in the five where those were compared, while another choice of orbitals often changes a share by 10 to 60% of itself."}, "notes": ["Our DFT code projects the states on free atoms' orbitals, made orthogonal by Löwdin's method, and our own script averages over energy, so counts and shares are approximate.", "A shell's centre is the mean energy of the middle 80% of its filled states, over all its element's atoms, and its marks are the means around their 10% and 90% points. Its count includes its share of the bonds, so a formally empty shell has one too.", "What a shell has below the lowest energy that is counted, as in the 2s bands of N, O and F, is left out, so its count can be short.", "Energies are from the valence-band top, and states are counted down to −12 eV. A shell may have gaps between its marks, so its centre is a mean and needn't be a level. Weight in a distant band can pull a mark far out, and the centre too.", "The U lowers the filled states of the shell that it acts on and raises the empty ones, so these figures depend on its size.", "The shares of the highest filled and the lowest empty state are means over any states that are degenerate with them. Those within 0.3 eV can differ, since a flatter band nearby can outweigh that state.", "The rest of the states lies in shells that aren't named, such as most elements' outer s, or in no orbital, as between the atoms. Most metals' empty p shells aren't projected on, so their neighbours' counts and shares take in part of that weight.", "The d shell of Dy is wide enough to take in part of the neighbours' states, so its weight in the filled states can be too high.", "The remaining notes are on the crystal's structure and ground state.", "Dy is calculated as trivalent, with its 4f electrons held in the core, so their moment and levels are left out. Its PAW file is pslibrary's, regenerated with an added f projector that was set by agreement with VASP.", "The gap in r²SCAN+U may be too narrow, but a U on Mo or W can also open a gap in a crystal that is really a metal.", "r²SCAN+U can choose the wrong magnetic order, or give one to a crystal that really has none.", "With a U, an order of the d orbitals can distort a crystal far more than it really does."], "caution": "The crystal's structure or ground state is in some doubt; see the notes after the results.", "values": {"filled_shells": {"Dy 5d": {"electrons_per_atom": 1.1, "centre_eV": -4.55, "lower_mark_eV": -6.1, "upper_mark_eV": -2.7}, "Mo 4d": {"electrons_per_atom": 3.7, "centre_eV": -3.98, "lower_mark_eV": -6.6, "upper_mark_eV": -0.6}, "O 2p": {"electrons_per_atom": 4.9, "centre_eV": -4.04, "lower_mark_eV": -6.2, "upper_mark_eV": -2.3}}, "shares_within_0.3_eV_of_the_valence_band_top_percent": {"Mo 4d": 55, "O 2p": 40, "Dy 5d": 2, "the rest": 3}, "shares_within_0.3_eV_of_the_conduction_band_bottom_percent": {"Mo 4d": 77, "O 2p": 19, "Dy 5d": 2, "the rest": 2}, "shares_of_the_highest_filled_state_percent": {"Mo 4d": 52, "O 2p": 43, "Dy 5d": 2, "the rest": 3}, "shares_of_the_lowest_empty_state_percent": {"Mo 4d": 81, "O 2p": 15, "Dy 5d": 3, "the rest": 1}, "other_spins_edge_below_the_valence_band_top_eV": 1.97, "other_spins_edge_above_the_conduction_band_bottom_eV": 1.26, "top_and_bottom_have_opposite_spins": false}, "structure": {"origin_choice": 2, "cell": {"a": 7.279, "c": 10.265}, "sites": [["Dy", "8c", 0, 0, 0], ["Mo", "8d", 0, 0, 0.5], ["O", "4a", 0, 0.25, 0.125], ["O", "8e", 0, 0.25, 0.4124], ["O", "16f", 0.211, 0.0335, 0.633]], "relaxed_in": "r²SCAN+U (U = 2.7 eV on Mo)", "starting_structure": "a calculated one from the Materials Project"}, "ground_state": {"method": "r²SCAN+U", "program": "our DFT code", "energy_above_hull_meV_per_atom": 0, "magnetic_order_without_4f_moments": "ferromagnetic"}, "notes_on_the_results": {"notes": ["The remaining notes are on the crystal's structure and ground state.", "The crystal's relaxation began in space group Fd-3m with 22 atoms in the primitive cell, and didn't keep that symmetry.", "The gap depends on the magnetic order: on the k-points of the final runs in r²SCAN+U, an order with opposed spins at +9.0 meV per Mo has a gap about 0.3 eV wider than the given order's.", "The electrons with a U may settle in several states, and this is the lowest that a search found in this cell."]}, "run_times": {"this_property": ["Our DFT code, r²SCAN+U single point with density of states (22 atoms, 6×6×6 k-mesh, 11×11×11 k-mesh for the density of states, spin-polarised): 96 s on 16 vCPUs (AMD EPYC)."]}}